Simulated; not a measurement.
{"film": "amorphous In₂O₃", "defect": "two H in an oxygen vacancy", "method": "Plane-wave PAW DFT in VASP 6.6.1, with the potentials In_d, Ga_d_GW, Zn, O and H, at 450 eV, in a periodic amorphous cell of about 72 metal atoms, made self-consistent at the one k-point (¼, ¼, ¼). Each run begins with a rough one in PBEsol, which in a charged cell gives a BRMIX warning, as it starts from neutral atoms. Every run is a single point at a structure that r²SCAN relaxed in our DFT code, in a cell that a learned potential had quenched. A defect's structure is a minimum from a search about one site. It needn't be the lowest there, nor its charge the stable one. The cell has one defect for about 100 O, and a uniform background cancels any charge. Its O are matched to the perfect film's by the least movement, which also names any vacant site, and a distance from the defect is from the nearest of that site and its H. r²SCAN and LAK are meta-GGAs, and HSE06 is a screened hybrid. A quadrupole coupling, as NMR sees it, is C_Q = eQV_zz/h, where V_zz is the largest principal value in size of the electric field gradient at the nucleus, with the atoms at rest and no spin. η is that tensor's asymmetry, from 0 to 1, and near 1 the sign of C_Q means little. Q is 2.85783 for ²H, −25.58 for ¹⁷O, 772 for ¹¹⁵In, 107 for ⁷¹Ga and 122 for ⁶⁷Zn, in mb (Pyykkö, Mol. Phys. 116, 1328, 2018), the last good to 8%. The cores are frozen, so their polarisation is left out. The atoms described are any H, any hydroxyl's O, the nearest metal to any H on metal and, where electrons are trapped, the nearby metal or pair of metals whose spheres gain most s electrons in r²SCAN. Beside an H, those must also match the metals that hold the electrons in our DFT code. If that leaves no O or no metal, the most changed one is added, which is that within 4 Å whose 1s level the defect moves most, up or down. In, Ga and Zn count as bonded to O within 2.65, 2.35 and 2.5 Å, and to H within 2.45, 2.2 and 2.25, and H to O within 1.3.", "film's_making": "The film is modelled by 7 cubic, periodic and stoichiometric cells of 180 atoms, with no surface and no hydrogen of their own. A learned potential cooled each from a melt, at 30 K/ps from 1,900 to 700 K, at no pressure. Most compositions were cooled more slowly, but those like this one then tend to crystallise. 5 more of this film's cells were dropped for beginning to crystallise. r²SCAN relaxed the cells to zero pressure, though a cube keeps a shear stress of about 1 GPa, and aged them: it put a vacancy (neutral, and +2) or a proton at each O, or a hydride beside each metal atom, relaxed, undid that and relaxed again, and kept any form that was over 0.04 eV lower with no O–O or metal–metal bond. A wider search can still find lower ones. A sputtered or ALD film isn't made so, and its structure may differ.", "known_errors": "Against PySCF's r²SCAN with all electrons in 11 small molecules, the gradients at In, Ga and Zn were on average 10 to 12% too small with the usual potentials, and 2 to 4% with semicore ones, which free the next s and p shells. With either they were about 4% too small at O, and 3% too large at H. In four cells of amorphous InGaZnO₄, semicore potentials raised In's by 10%, Ga's by 9% and Zn's by 4%. No value here is corrected for that. In five defects' cells with the usual potentials, a cutoff of 600 eV or four k-points moved an element's in r²SCAN by under 1% on average. No larger cell was tried, and no second code has repeated a film.", "lab_check": "Against seven measured couplings of Zn, Ga and O in crystalline oxides and hydroxides, r²SCAN's median miss was 20%, which misses our bar of 15%, LAK's 20% and HSE06's 18%. r²SCAN's were 20 to 26% too small at three Ga, 43% at the one Zn, and up to 17% too large at three O. With semicore potentials, which we tried afterwards, its median miss was 18%. We found none at In or H, or in a film.", "series": "Quadrupole couplings: pairs of H in oxygen vacancies in amorphous In₂O₃", "cell": {"name": "cell 2, site 152", "atoms_with_no_defect": "In72 O108", "side_Å": 13.55, "film's_density_g/cm³": 6.77}, "charge": "+2", "hydrogen_is": "one H on metal and a hydroxyl", "metals_about_the_vacant_site_in_the_perfect_film": "In4", "atoms_within_4_Å_of_the_defect_or_described_below,_by_their_numbers_in_this_cell,_xyz_in_Å": "the vacant site: -0.30 0.08 0.07; H 179: 0.00 0.00 0.00; H 180: 0.58 1.71 -2.33; O 142: 1.38 1.97 -1.84; In 42: 0.86 1.72 0.30; In 3: 0.29 -1.89 0.41; O 169: 0.12 -0.10 -3.11; O 112: -2.51 -0.26 0.78; In 4: 2.21 -0.19 -2.72; In 41: 2.40 3.29 -3.41; O 113: 1.85 -1.58 -1.10; O 82: 0.13 1.59 2.29; In 18: -1.84 1.11 2.10; In 55: -1.73 -0.71 -2.26; O 164: 0.90 3.45 -4.74; O 155: 3.09 1.30 -3.94; O 109: -0.58 3.23 0.05; O 91: -2.45 1.20 -2.05; O 115: 2.84 1.24 0.61; O 125: 2.08 -1.69 1.69; O 151: -1.07 -2.44 1.85; O 111: -1.12 -2.58 -1.53; O 77: -0.96 4.57 -2.39; In 0: -2.29 3.22 -1.34; In 61: 3.36 -0.79 0.22; In 10: -0.58 -0.11 -5.11; O 121: -1.47 1.87 -5.27; In 9: 0.57 4.99 -0.80; O 123: 2.03 5.17 -2.52; In 33: -4.03 0.35 -0.50; In 54: -0.61 4.81 -4.38; In 35: -3.04 -1.79 2.16", "nuclei": [{"nucleus": "²H of atom 179", "is": "an H on metal", "neighbours_(and_how_many_O_each_metal_has)": "In at 1.94 Å (4 O), In at 1.96 Å (5 O); nearest O at 2.64 and 2.67 Å", "C_Q_MHz": {"r²SCAN": 0.052, "LAK": 0.054, "HSE06": 0.054}, "η": {"r²SCAN": 0.2, "LAK": 0.19, "HSE06": 0.21}}, {"nucleus": "²H of atom 180", "is": "a hydroxyl's H", "neighbours_(and_how_many_O_each_metal_has)": "nearest O at 0.980 and 2.02 Å; its O has In at 2.22 Å (4 O), In at 2.28 Å (5 O), In at 2.47 Å (6 O)", "C_Q_MHz": {"r²SCAN": 0.257, "LAK": 0.257, "HSE06": 0.259}, "η": {"r²SCAN": 0.06, "LAK": 0.06, "HSE06": 0.06}}, {"nucleus": "¹⁷O of atom 142", "is": "a hydroxyl's O", "neighbours_(and_how_many_O_each_metal_has)": "In at 2.22 Å (4 O), In at 2.28 Å (5 O), In at 2.47 Å (6 O); H at 0.980 Å", "from_the_defect_Å": 0.98, "in_the_perfect_film": "In at 2.08 Å (5 O), In at 2.11 Å (5 O), In at 2.19 Å (6 O)", "moved_from_there_Å": 0.26, "in_the_perfect_film_in_r²SCAN": {"C_Q_MHz": 5.98, "η": 0.43}, "C_Q_MHz": {"r²SCAN": -5.11, "LAK": -5.49, "HSE06": -5.06}, "η": {"r²SCAN": 0.78, "LAK": 0.68, "HSE06": 0.83}}, {"nucleus": "¹¹⁵In of atom 42", "is": "the nearest metal to an H on metal", "neighbours": "O at 2.07, 2.10, 2.13 and 2.22 Å; H at 1.94 Å; nearest metal In at 3.30 Å", "from_the_defect_Å": 1.94, "in_the_perfect_film": "O at 2.08, 2.10, 2.14, 2.15 and 2.18 Å; nearest metal In at 3.24 Å", "moved_from_there_Å": 0.22, "in_the_perfect_film_in_r²SCAN": {"C_Q_MHz": 267, "η": 0.35}, "C_Q_MHz": {"r²SCAN": 248, "LAK": 242, "HSE06": 264}, "η": {"r²SCAN": 0.72, "LAK": 0.73, "HSE06": 0.72}}], "other_atoms_within_4_Å": {"columns": "the atom (and its neighbours), its distance from the defect in Å, C_Q in MHz in the perfect film in r²SCAN, the same here in r²SCAN, LAK and HSE06, and η here in r²SCAN", "rows": ["In 3 (5 O and 1 H, was 6 O) 1.96 218 -213 -213 -227 0.86", "O 169 (In3) 2.02 5.75 4.83 4.47 5.12 0.68", "O 112 (In3) 2.35 5.49 3.44 3.17 3.62 0.49", "In 4 (6 O) 2.53 -144 210 211 223 0.78", "In 41 (5 O) 2.64 -75 178 176 187 0.37", "O 113 (In4) 2.67 -2.12 -2.38 -2.23 -2.52 0.70", "O 82 (In3) 2.72 6.03 5.38 4.99 5.67 0.51", "In 18 (4 O, was 5 O) 2.75 -388 255 253 269 0.89", "In 55 (5 O) 2.85 203 277 274 290 0.69", "O 164 (In3) 2.98 5.42 5.17 4.63 5.51 0.48", "O 155 (In4) 3.01 2.01 1.97 1.86 2.09 0.58", "O 109 (In4) 3.05 -2.21 -2.23 -2.08 -2.38 0.97", "O 91 (In4) 3.08 2.88 2.93 2.74 3.11 0.98", "O 115 (In3) 3.16 6.00 5.82 5.42 6.09 0.14", "O 125 (In4) 3.17 1.51 1.73 1.58 1.89 0.22", "O 151 (In3) 3.18 4.96 5.28 4.82 5.64 0.78", "O 111 (In4) 3.20 3.10 2.92 2.80 3.02 0.37", "O 77 (In4) 3.25 2.00 2.32 2.16 2.43 0.83", "In 0 (6 O) 3.38 -200 -177 -176 -188 0.14", "In 61 (5 O) 3.46 -201 186 184 197 0.96", "In 10 (6 O) 3.52 161 -80 -79 -84 0.22", "O 121 (In3) 3.59 5.60 5.46 4.98 5.82 0.79", "In 9 (6 O) 3.62 116 -129 -128 -137 0.87", "O 123 (In4) 3.76 -2.58 -2.98 -2.79 -3.12 0.34", "In 33 (6 O) 3.78 176 155 154 162 0.14", "In 54 (5 O) 3.91 268 267 264 281 0.47", "In 35 (5 O) 3.92 -279 -253 -250 -269 0.85"]}, "run_times": ["r²SCAN ground state, with core levels and field gradients, in VASP, 2 runs (180 to 181 atoms): 424 to 587 s each on 16 vCPUs (AMD EPYC, Intel Xeon).", "LAK ground state, with core levels and field gradients, in VASP (181 atoms): 1,158 s on 16 vCPUs (AMD EPYC).", "HSE06 ground state, with core levels and field gradients, in VASP (181 atoms): 2,771 s on 16 vCPUs (AMD EPYC)."]}